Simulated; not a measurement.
{"material": "amorphous Al₆₂Nb₃₈ oxide", "family": "amorphous high-κ oxides", "design": {"base": "Al", "second": "Nb", "second_percent": 38, "third": null, "third_percent": 0, "fourth": null, "fourth_percent": 0, "nitrogen": 0}, "nominal_atomic_percent": {"Al": 21.53, "Nb": 13.19, "O": 65.28}, "method": "One cell of this glass, which learned potentials quenched from the melt and DFT then relaxed. One cell's values scatter about the glass's. Springs kept the hot anions from pairing. So fast a quench leaves more disorder than a real glass has, and the composition may really crystallise or unmix. VASP then calculated the cells in r²SCAN+rVV10 at one k-point, without spin. A cell counts as relaxed if no force is over 0.15 eV/Å. A learned potential proposes how the ions follow a strain or a field, and directions in which it slides are pinned. That can leave one cell's modulus a fifth too high. The moduli are Voigt's averages, an upper bound. Neighbours are counted within 1.32 times the cation's usual distance to its three nearest anions, and their means are over the cations. The mean bond length averages each kind of bond's median. The formation energy is from the elements' crystals and molecules, whose runs had their own cutoff and k-meshes, with no correction. The electrons' responses are plain r²SCAN's. The spectrum is of independent electrons on a finer mesh, with the empty bands raised by HSE06's shift. Tauc's line is fitted where α is 30,000 to 200,000 per cm, and no gap is given where it ends well below the cells' lowest transitions. The index is at 633 nm, from ε∞ in a finite field, with that spectrum's dispersion.", "check_against_measurements": {"summary": "Against measurements on dense films and bulk glasses of oxides and oxynitrides, this method's mean error, and its root-mean-square error in a change, were: density 1% low and 5% (45 cases); Young's modulus 18% low and 21% (29 cases); index 1% high and 3% (34 cases); dielectric constant κ 3% low and 37% (76 cases); Tauc gap 13% low and 23% (31 cases, and 1 with no value). Over amorphous materials of all sorts, they were 1% high and 2% for 50 bond lengths, and 1% high and 13% for 53 coordination numbers. No formation energy or thermal conductivity was compared.", "properties": {"density": {"bar": "met", "least_change_taken_as_resolved": "12%"}, "Young's modulus": {"bar": "missed, with an error in a change of 21% (23% among films), against a bar of 11% and 64% for predicting no change", "least_change_taken_as_resolved": "26%"}, "refractive index": {"bar": "missed, with an error in a change of 4.1% among films, against a bar of 3.5% and 19% for predicting no change", "least_change_taken_as_resolved": "7%"}, "dielectric constant κ": {"bar": "missed, with an error in a change of 37% (45% among films), against a bar of 15% and 90% for predicting no change", "least_change_taken_as_resolved": "57%"}, "Tauc gap": {"bar": "missed, with an error in a change of 23%, against a bar of 9% and 39% for predicting no change", "least_change_taken_as_resolved": "26%"}, "mean bond length": {"bar": "missed, with an error in a change of 2.7% among films, against a bar of 2% and 22% for predicting no change", "least_change_taken_as_resolved": "4%"}, "mean coordination number": {"bar": "missed, with an error in a change of 13% (15% among films), against a bar of 10% and 69% for predicting no change", "least_change_taken_as_resolved": "17%"}}}, "atoms_in_the_cell": {"Al": 21, "Nb": 13, "O": 64}, "density_g_per_cm3": 4.023, "youngs_modulus_gpa": 138.672, "mean_coordination": 5.147, "mean_bond_length_angstrom": 1.901, "formation_energy_ev_per_atom": -3.069, "bulk_modulus_gpa": 112.721, "shear_modulus_gpa": 53.543, "failures": [], "structure_from_the_learned_potential": {"cubic_cell_side_angstrom": 10.523, "positions_angstrom": {"Al": [[5.537, 5.431, 6.447], [1.987, 3.074, 1.15], [5.247, 0.877, 7.554], [7.63, 0.788, 8.701], [4.457, 5.414, 1.008], [9.164, 4.683, 4.33], [7.518, 1.793, 3.048], [2.969, 10.437, 1.17], [0.21, 7.034, 8.548], [5.203, 8.934, 9.107], [2.073, 8.931, 8.76], [3.263, 7.788, 0.949], [8.387, 7.672, 3.027], [3.062, 5.873, 8.688], [6.424, 9.908, 5.154], [9.636, 9.653, 9.875], [3.245, 9.79, 6.375], [10.229, 3.307, 6.733], [9.505, 2.003, 0.573], [0.52, 4.235, 9.716], [8.451, 5.231, 7.828]], "Nb": [[0.275, 6.159, 1.441], [4.908, 2.197, 0.987], [1.677, 4.536, 4.395], [8.155, 7.675, 6.052], [7.416, 2.759, 5.873], [3.911, 7.445, 4.05], [7.297, 3.877, 10.206], [5.692, 9.397, 2.08], [10.373, 0.107, 6.568], [2.79, 3.395, 7.185], [7.123, 7.208, 10.466], [10.335, 0.051, 2.738], [2.814, 1.577, 3.88]], "O": [[4.834, 0.258, 0.847], [7.349, 3.863, 8.34], [3.769, 9.196, 8.074], [8.905, 3.8, 0.619], [7.788, 8.729, 4.415], [9.205, 1.628, 2.386], [10.105, 0.194, 0.65], [0.06, 5.231, 3.202], [4.225, 6.697, 2.17], [8.217, 8.692, 10.225], [1.964, 7.159, 8.199], [6.503, 2.674, 1.848], [5.224, 8.403, 0.322], [2.175, 4.306, 8.854], [3.96, 2.04, 7.671], [8.994, 6.694, 1.585], [4.205, 5.147, 7.556], [6.853, 1.53, 7.286], [7.098, 6.186, 6.82], [5.348, 8.998, 3.968], [8.546, 6.412, 4.387], [0.041, 3.684, 5.008], [8.646, 4.302, 6.178], [3.074, 3.164, 5.077], [9.197, 0.028, 8.385], [2.463, 6.132, 3.886], [1.845, 4.943, 6.218], [7.006, 8.979, 6.643], [4.415, 1.394, 3.126], [5.908, 3.776, 5.883], [9.453, 6.729, 7.386], [3.567, 6.363, 10.292], [3.598, 9.075, 2.255], [0.09, 5.999, 9.945], [1.543, 10.037, 7.354], [5.537, 2.815, 9.921], [2.651, 9.225, 10.431], [1.396, 4.699, 0.889], [9.709, 8.986, 6.27], [1.717, 0.299, 2.554], [9.765, 8.873, 2.788], [3.011, 8.391, 5.33], [0.564, 2.616, 0.013], [10.015, 4.189, 8.245], [2.907, 1.631, 0.72], [6.989, 0.115, 2.366], [8.001, 3.317, 4.011], [2.526, 0.503, 5.287], [7.087, 1.099, 4.718], [6.024, 10.477, 8.891], [8.039, 1.797, 10.058], [6.152, 5.318, 0.552], [0.334, 8.635, 9.248], [3.801, 3.822, 1.335], [6.911, 7.875, 1.974], [8.053, 5.8, 9.576], [1.526, 7.458, 1.527], [5.011, 6.401, 5.053], [10.435, 0.38, 4.638], [4.929, 10.469, 6.113], [1.751, 2.997, 2.955], [6.167, 7.478, 8.882], [9.291, 1.799, 6.538], [1.243, 2.402, 7.128]]}}, "structure_relaxed_by_dft": {"cubic_cell_side_angstrom": 10.493, "positions_angstrom": {"Al": [[5.512, 5.416, 6.413], [2.01, 3.062, 1.11], [5.226, 0.841, 7.557], [7.61, 0.799, 8.687], [4.462, 5.385, 0.995], [9.092, 4.673, 4.286], [7.493, 1.822, 3.046], [2.96, 10.395, 1.168], [0.218, 7.027, 8.51], [5.203, 8.886, 9.092], [2.085, 8.903, 8.728], [3.272, 7.751, 0.943], [8.375, 7.679, 3.03], [3.027, 5.828, 8.652], [6.409, 9.896, 5.146], [9.619, 9.634, 9.847], [3.22, 9.778, 6.361], [10.326, 3.426, 6.631], [9.502, 1.997, 0.578], [0.449, 4.207, 9.709], [8.445, 5.218, 7.775]], "Nb": [[0.269, 6.157, 1.423], [4.925, 2.175, 0.954], [1.568, 4.467, 4.375], [8.14, 7.68, 6.042], [7.453, 2.755, 5.899], [3.868, 7.414, 4.05], [7.315, 3.864, 10.146], [5.69, 9.369, 2.095], [10.371, 0.197, 6.577], [2.741, 3.297, 7.194], [7.12, 7.176, 10.45], [10.313, 0.066, 2.753], [2.839, 1.597, 3.879]], "O": [[4.821, 0.244, 0.85], [7.367, 3.816, 8.268], [3.791, 9.155, 8.045], [8.979, 3.824, 0.541], [7.768, 8.749, 4.409], [9.186, 1.656, 2.385], [10.077, 0.192, 0.666], [0.042, 5.262, 3.21], [4.175, 6.635, 2.179], [8.198, 8.673, 10.18], [1.966, 7.132, 8.154], [6.535, 2.7, 1.78], [5.214, 8.352, 0.34], [2.148, 4.259, 8.843], [3.908, 1.974, 7.716], [8.949, 6.687, 1.561], [4.089, 5.119, 7.431], [6.822, 1.494, 7.264], [7.075, 6.173, 6.799], [5.325, 8.992, 3.965], [8.523, 6.428, 4.371], [10.455, 3.472, 4.783], [8.708, 4.355, 6.113], [3.044, 3.198, 5.127], [9.201, 0.087, 8.38], [2.432, 6.076, 4.025], [1.405, 4.709, 6.282], [6.963, 8.96, 6.639], [4.448, 1.427, 3.131], [5.927, 3.769, 5.916], [9.431, 6.735, 7.363], [3.573, 6.321, 10.242], [3.594, 9.038, 2.256], [0.102, 6.002, 9.913], [1.571, 10.01, 7.355], [5.547, 2.79, 9.846], [2.659, 9.182, 10.397], [1.359, 4.673, 0.911], [9.672, 9.046, 6.291], [1.733, 0.321, 2.558], [9.771, 8.844, 2.789], [2.978, 8.39, 5.309], [0.599, 2.569, -0.0], [9.977, 4.173, 8.221], [2.923, 1.614, 0.699], [6.971, 0.143, 2.368], [7.894, 3.352, 3.992], [2.475, 0.52, 5.271], [7.088, 1.116, 4.72], [6.025, 10.428, 8.895], [8.022, 1.806, 10.049], [6.159, 5.291, 0.554], [0.347, 8.619, 9.223], [3.804, 3.792, 1.282], [6.895, 7.846, 1.986], [8.039, 5.76, 9.531], [1.546, 7.428, 1.543], [5.021, 6.412, 5.035], [10.375, 0.426, 4.624], [4.895, 10.467, 6.081], [1.805, 3.0, 2.928], [6.154, 7.427, 8.865], [9.274, 1.888, 6.545], [1.212, 2.26, 7.11]]}}, "run_times": ["melt and quench on the learned potential PET-MAD-S 1.6 (with VASP's single points, to correct its pressure), 6 runs (98 atoms): 7,267 to 8,512 s each on 4 vCPUs (AMD EPYC).", "r²SCAN+rVV10 relaxation in VASP, 6 runs (98 atoms): 248 to 604 s each on 16 vCPUs (AMD EPYC, Intel Xeon).", "r²SCAN response to a field in VASP, 4 runs (98 atoms): 1,303 to 3,922 s each on 16 vCPUs (AMD EPYC, Intel Xeon).", "r²SCAN+rVV10 force constants in VASP, 4 runs (98 atoms): 491 to 949 s each on 16 vCPUs (AMD EPYC, Intel Xeon).", "r²SCAN+rVV10 elastic constants in VASP, 6 runs (98 atoms): 669 to 1,033 s each on 16 vCPUs (AMD EPYC, Intel Xeon).", "HSE06 levels in VASP, 4 runs (98 atoms): 130 to 199 s each on 16 vCPUs (AMD EPYC, Intel Xeon).", "r²SCAN optical spectrum in VASP, 4 runs (98 atoms): 419 to 492 s each on 16 vCPUs (AMD EPYC, Intel Xeon).", "r²SCAN response to a field in VASP (again, by damped steps, as the Born charges had missed their sum rule) (98 atoms): 2,553 s on 16 vCPUs (Intel Xeon)."]}